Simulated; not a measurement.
{"material": "amorphous Nb₆₇Ti₂₀Pb₁₃ oxide", "nominal_atomic_percent": {"Nb": 20.9, "O": 68.8, "Pb": 4.06, "Ti": 6.24}, "how_its_cells_were_made": "The learned potential PET-MAD-S 1.6 cooled 6 melts of about 99 atoms (starting temperature 3300 to 3900 K) at 72 to 87 K/ps, with its pressure corrected to DFT's, to 45% of their starting temperature, and then to 300 K in a few ps. VASP, in r²SCAN+rVV10 without spin, then relaxed each glass's atoms and volume at 0 K. Springs kept the hot anions from pairing. So fast a quench leaves more disorder than a real glass has, and the composition may really crystallise or unmix.", "cells": 6, "density": {"method": "The volume that VASP's r²SCAN+rVV10 gave after the learned potential's quench.", "known_error": "It was 4% from the measured density (root mean square) in 45 oxide glasses and dense films.", "g_per_cm3": 4.74}, "thermal_conductivity": {"method": "Calculated by the harmonic theory of Allen and Feldman, in r²SCAN+rVV10 without spin, by our plane-wave PAW DFT code. That relaxed each cell's atoms again at its volume, to 0.003 eV/Å, and found its force constants by perturbation theory, at 500 eV and Γ. They were interpolated to 4×4×4 wavevectors, with the long-ranged forces of the Born charges. A mode's diffusivity sums its couplings to the others by the heat flux, and we gave that sum's delta function a Gaussian's standard deviation of 1 to 1.2 meV, which is four spacings of the lower half of the modes. The modes have Bose–Einstein statistics, and the structure is frozen at every temperature. Anharmonicity, the long free paths of sound waves, any electrons' heat and a film's interfaces are left out.", "known_error": "It usually reads low, and it failed its check on films. For about 55 bulk oxide glasses at room temperature, it gave a median 0.8 of the measured value, and 0.65 to 1.1 for eight in ten. About a quarter of those were measured as diffusivities, which we multiplied by our own heat capacities. For 19 oxide and nitride films the median was 0.8 too, but that range was 0.5 to 1.6, and it predicted the changes between one laboratory's films no better than assuming none. In–Zn and In–Ga–Zn oxides read 0.45 to 0.75, and no oxide of Hf or Zr could be checked. Other temperatures are nearly unchecked, and the cold values can be much lower still, as Si₃N₄'s was at 100 K.", "numerical_tests": "In tests on three to fourteen oxide cells each, other k-points, a higher cutoff or HSE06 moved the value at 300 K by under 2%. Twice the atoms moved Al₂O₃'s by 2%, and SiO₂'s by −1 ± 8%. VASP's force constants, with our own sum, agreed within 3% in two cells.", "cautions": ["Some of these results are doubtful; see the notes after them."], "at_300_k_w_per_m_k": 0.721, "its_standard_error_over_the_cells": 0.03, "by_cell_at_300_k_w_per_m_k": {"1": 0.618, "2": 0.753, "3": 0.672, "4": 0.739, "5": 0.752, "6": 0.791}, "thermal_diffusivity_at_300_k_mm2_per_s": 0.341, "by_temperature_w_per_m_k": {"100 K": 0.36, "150 K": 0.497, "200 K": 0.596, "250 K": 0.668, "300 K": 0.721, "400 K": 0.789, "500 K": 0.828, "600 K": 0.852}, "notes_on_the_results": {"cautions": ["In cells 3, 4 and 5, some interpolated modes away from Γ are imaginary, and are left out."]}}, "minimum_thermal_conductivity": {"method": "Cahill and Pohl's formula, for comparison, with the speeds of sound from Voigt's averages of VASP's r²SCAN+rVV10 elastic constants. For those a learned potential proposed how the ions follow a strain.", "known_error": "For about 75 oxides and nitrides, the value at 300 K was a median 1.0 times the measured one, and 0.7 to 1.6 for eight in ten. Such cells' Young's moduli average about a fifth under the measured ones, so the speeds are probably a tenth low.", "longitudinal_and_transverse_speeds_km_per_s": [4.4, 2.39], "at_300_k_w_per_m_k": 0.79, "at_high_temperature_w_per_m_k": 0.85}, "thermodynamics": {"method": "Our harmonic sums over the same r²SCAN+rVV10 modes of our DFT code, at constant volume.", "known_error": "They weren't checked against measurements. They leave out anharmonicity, expansion, the glass transition and the configurational entropy.", "heat_capacity_j_per_g_k": {"100 K": 0.19, "150 K": 0.282, "200 K": 0.353, "250 K": 0.406, "300 K": 0.446, "400 K": 0.498, "500 K": 0.528, "600 K": 0.546}, "vibrational_entropy_at_300_k_j_per_k_and_mole_of_atoms": 20.4, "zero_point_energy_mev_per_atom": 69.6}, "vibrations": {"method": "Our sums over the same harmonic r²SCAN+rVV10 modes and Allen–Feldman diffusivities of our DFT code, with the cells pooled. A participation ratio is 1 where all atoms share a mode's energy equally.", "known_error": "They weren't checked against measurements. In four cells of various glasses, VASP's wavenumbers agreed within about 5 cm⁻¹ (root mean square). So small a cell describes the lowest band poorly, and overstates a localised mode's participation ratio.", "columns": ["per cent of the modes", "their mean diffusivity in mm²/s", "per cent of the conductivity at 300 K", "their mean participation ratio at Γ", "per cent of the infrared intensity at Γ, by the Born charges of every cell"], "by_wavenumber_per_cm": {"0 to 50": [3.2, 0.571, 7.2, 0.1, 0.3], "50 to 100": [7.7, 0.44, 13.1, 0.23, 1.2], "100 to 150": [8.0, 0.412, 12.5, 0.4, 2.2], "150 to 200": [8.8, 0.37, 12.0, 0.43, 3.8], "200 to 250": [9.2, 0.358, 11.8, 0.44, 5.9], "250 to 300": [8.6, 0.342, 10.0, 0.43, 7.9], "300 to 350": [7.2, 0.302, 7.0, 0.4, 6.5], "350 to 400": [6.8, 0.272, 5.6, 0.39, 7.3], "400 to 450": [6.3, 0.248, 4.4, 0.34, 9.0], "450 to 500": [6.0, 0.237, 3.7, 0.3, 8.4], "500 to 550": [4.8, 0.237, 2.7, 0.26, 10.1], "550 to 600": [4.4, 0.256, 2.4, 0.24, 11.8], "600 to 650": [4.2, 0.268, 2.2, 0.26, 7.6], "650 to 700": [3.6, 0.234, 1.5, 0.21, 7.0], "700 to 750": [1.7, 0.283, 0.8, 0.23, 2.9], "750 to 800": [2.0, 0.415, 1.1, 0.27, 3.1], "800 to 850": [2.3, 0.322, 0.9, 0.23, 2.0], "850 to 900": [2.7, 0.277, 0.8, 0.19, 1.9], "900 to 950": [2.1, 0.177, 0.3, 0.11, 1.0], "950 to 1000": [0.2, 0.1, 0.0, 0.07, 0.1]}}, "dielectric_response": {"method": "Perturbation theory in r²SCAN+rVV10 by our DFT code, on a shifted 2×2×2 mesh, with the ions' part from the harmonic modes at Γ. One soft mode can dominate that part in a cell, so these are medians over every cell.", "known_error": "These weren't themselves checked against measurements. In 356 oxide cells both constants were a median 2% above those of a method in VASP, whose static constant erred by about 25% against measured oxides. That one was 1.6 to 1.8 times too high for five of nine films with much La or Zr, and only 0.4 to 0.6 of the four highest measured constants, those of Nb₂O₅, SrTa₂O₆, LaLuO₃ and a bismuth borate.", "electronic_dielectric_constant": 4.67, "static_dielectric_constant": 26.2, "mean_born_charges_e": {"Nb": 6.22, "O": -2.56, "Pb": 3.4, "Ti": 5.14}}, "run_times": ["r²SCAN+rVV10 relaxation, perturbation theory with a field and Allen–Feldman sums in our DFT code, 6 runs (96 to 103 atoms): 574 to 756 s each on 16 vCPUs (AMD EPYC)."]}